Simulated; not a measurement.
{"material": "5 layers of WS₂, stacked as AbA BcB CbC BaB AcA", "series": ["5 layers of WS₂: the stacking changes"], "method": "Plane-wave PAW DFT in VASP, with static nuclei and a dipole correction, for a free-standing stack. It's relaxed in r²SCAN+rVV10 at 380 eV and 12×12 k-points, and again in each of rev-vdW-DF2, optB86b-vdW and LDA, on that method's own lattice. The lattice is the lone layer's. HSE06-D3(BJ) gives single points on the r²SCAN+rVV10 structures, at 350 eV and 6×6 k-points. Levels are generalised Kohn–Sham ones, on the mesh and the lines of symmetry, or for HSE06 on its mesh and at the main method's edges and valleys. Spin–orbit coupling is left out unless it's named, and starts with spin were tried in r²SCAN+rVV10. Each layer's type of structure is assumed, and it may never have been made in that form. The stacking is chosen, and keeps its threefold symmetry. It needn't be the lowest. The FFT grids are set by hand, so that compared runs share them, and VASP warns wherever one is under its accurate size.", "definitions": "A stacking's letters are its planes' sites from the bottom, with capitals for the anions and a space between layers. Two layers are parallel if the sites run the same way from the first plane of each to its second. The binding energy is against the layers alone on the same lattice, per area of one interface, and a spacing is between the facing planes of atoms. The potential's step is the electrostatic potential in the vacuum above less that below, and so is positive where the dipole points up. An electron's vacuum level is that much higher below than above. The polarisation is the dipole per area, which is ε₀ times the step. The moved electrons are those that cross the middle of a gap as the layers are put together.", "known_errors": ["Against measurements, r²SCAN+rVV10's mean absolute error, as a share of their mean, is 16% for the steps of BN's and four dichalcogenides' parallel stacks of 2 to 6 layers (chiefly Wang et al., arXiv:2108.07659, and Cao et al., arXiv:2407.20303; 14 values, mostly too low; 18% in changes between like cases, with 13 of 16 the right way; mark met); 0.3% for hexagonal layers' lattice constants, against their bulk crystals' (11 values, mostly too high; 2.2% in changes between like cases, with 53 of 53 the right way; mark met); 1.6% for the distances between layers' middles, against their bulk crystals' (13 values, mostly too high; 3.4% in changes between like cases, with 67 of 67 the right way; mark met). The marks are our own, and were set beforehand.", "r²SCAN+rVV10's steps are 10% off measured ones in bilayers and 20% in thicker stacks, for BN and dichalcogenides. It puts MoS₂'s above those of WS₂, MoSe₂ and WSe₂, where the one study of all four puts it lowest.", "The LDA has no long-range dispersion. Its binding energies in an early sample of bilayers differ from r²SCAN+rVV10's by 34% (144 cases, mostly below, and 50% at worst).", "Band edges and gaps weren't checked against measurements. These methods' gaps, HSE06's included, are usually under a free layer's quasiparticle gap."], "layers": [{"layer": "WS₂", "structure": "trigonal prismatic (H)", "r²SCAN+rVV10": {"own_lattice_constant_A": 3.173, "strain_percent": 0.0, "size_of_its_own_step_V": 0.0}}], "each_layer_against_the_one_below": ["parallel", "antiparallel", "parallel", "parallel"], "lattice_constant_A": {"r²SCAN+rVV10": 3.173, "rev-vdW-DF2": 3.17, "optB86b-vdW": 3.168, "LDA": 3.131}, "binding_energy_meV_per_A2": {"r²SCAN+rVV10": 22.42, "LDA": 12.24}, "spacings_from_the_bottom_A": {"r²SCAN+rVV10": [3.129, 3.127, 3.119, 3.128], "rev-vdW-DF2": [3.051, 3.055, 3.05, 3.051], "optB86b-vdW": [3.067, 3.074, 3.066, 3.067], "LDA": [2.938, 2.945, 2.945, 2.938]}, "potential's_step_mV": {"r²SCAN+rVV10": -163.6, "rev-vdW-DF2": -183.4, "optB86b-vdW": -172.8, "LDA": -237.5, "HSE06-D3(BJ)": -146.8}, "methods_agree_on_its_sign": "yes", "polarisation_pC_per_m": {"r²SCAN+rVV10": -1.449, "rev-vdW-DF2": -1.624, "optB86b-vdW": -1.53, "LDA": -2.103, "HSE06-D3(BJ)": -1.3}, "rise_of_the_mean_potential_at_the_atoms_from_each_layer_to_the_next_mV": {"r²SCAN+rVV10": [-46.8, 0.0, -55.0, -61.0], "rev-vdW-DF2": [-52.4, -0.5, -60.7, -68.9], "rev-vdW-DF2 with spin–orbit coupling": [-51.9, -0.7, -60.1, -68.5], "optB86b-vdW": [-49.8, -0.5, -57.2, -64.4], "LDA": [-66.6, -0.9, -77.6, -90.8], "HSE06": [-42.0, -0.2, -49.3, -54.8]}, "electrons_moved_up_across_each_gap_1e12_per_cm2": {"r²SCAN+rVV10": [1.65, -0.05, 1.68, 1.72]}, "gap_eV": {"r²SCAN+rVV10": 1.23, "rev-vdW-DF2": 1.051, "rev-vdW-DF2 with spin–orbit coupling": 0.972, "optB86b-vdW": 1.085, "LDA": 0.917, "HSE06": 1.655}, "valence_and_conduction_edges_against_the_vacuum_above_eV": {"r²SCAN+rVV10": [-5.406, -4.176], "rev-vdW-DF2": [-5.452, -4.4], "rev-vdW-DF2 with spin–orbit coupling": [-5.445, -4.473], "optB86b-vdW": [-5.416, -4.332], "LDA": [-5.395, -4.478], "HSE06": [-5.602, -3.946]}, "their_places": {"r²SCAN+rVV10": ["Γ, with 2%, 13%, 31%, 40% and 14% on the layers from the bottom", "0.53 of the way from Γ to K, with 16%, 34%, 35%, 12% and 2% on the layers from the bottom"], "rev-vdW-DF2 with spin–orbit coupling": ["Γ, with 2%, 11%, 30%, 42% and 16% on the layers from the bottom", "0.53 of the way from Γ to K, with 40%, 44%, 13%, 3% and 0% on the layers from the bottom"], "HSE06": ["Γ, with 2%, 14%, 32%, 38% and 13% on the layers from the bottom", "K, with 100%, 0%, 0%, 0% and 0% on the layers from the bottom"]}, "r²SCAN+rVV10_structure": {"cell_A": [[2.7482, -1.5867, 0.0], [2.7482, 1.5867, 0.0], [0.0, 0.0, 43.0]], "fractional_positions": {"S": "0.0000 0.0000 0.1726; 0.0000 0.0000 0.2454; 0.3333 0.3333 0.3182; 0.3333 0.3333 0.3910; 0.6667 0.6667 0.4637; 0.6667 0.6667 0.5365; 0.3333 0.3333 0.6090; 0.3333 0.3333 0.6818; 0.0000 0.0000 0.7545; 0.0000 0.0000 0.8273", "W": "0.3333 0.3333 0.2090; 0.6667 0.6667 0.3546; 0.3333 0.3333 0.5001; 0.0000 0.0000 0.6454; 0.6667 0.6667 0.7909"}}, "run_times": ["r²SCAN+rVV10 relaxation in VASP, 3 runs (3 atoms): 62 to 98 s each on 8 vCPUs (AMD EPYC).", "r²SCAN+rVV10 relaxation in VASP (15 atoms): 753 s on 16 vCPUs (AMD EPYC).", "r²SCAN+rVV10 single point and bands in VASP (15 atoms): 421 s on 32 vCPUs (Intel Xeon).", "rev-vdW-DF2 relaxation in VASP, 3 runs (3 to 15 atoms): 80 to 292 s each on 8 vCPUs (AMD EPYC, Intel Xeon).", "rev-vdW-DF2 single point and bands in VASP (15 atoms): 271 s on 16 vCPUs (AMD EPYC).", "rev-vdW-DF2 single point and bands with spin–orbit coupling in VASP (15 atoms): 989 s on 32 vCPUs (AMD EPYC).", "optB86b-vdW relaxation in VASP, 3 runs (3 to 15 atoms): 68 to 1,247 s each on 8 vCPUs (AMD EPYC).", "optB86b-vdW single point and bands in VASP (15 atoms): 169 s on 16 vCPUs (Intel Xeon).", "LDA relaxation in VASP, 3 runs (3 to 15 atoms): 35 to 471 s each on 8 vCPUs (AMD EPYC, Intel Xeon).", "LDA single point and bands in VASP (15 atoms): 225 s on 16 vCPUs (AMD EPYC).", "r²SCAN+rVV10 single points with spin in VASP (15 atoms): 1,583 s on 16 vCPUs (AMD EPYC).", "r²SCAN+rVV10 single points of the layers, together and alone, in VASP (15 atoms): 669 s on 16 vCPUs (AMD EPYC).", "HSE06-D3(BJ) single point in VASP (15 atoms): 1,002 s on 32 vCPUs (AMD EPYC)."]}